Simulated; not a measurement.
{"material": "amorphous Zn₀.₈Mg₀.₂O₁ on GaN", "family": "amorphous insulators on GaN and silicon carbide", "design": {"channel": "GaN", "host": "Zn", "guest": "Mg", "share": 0.2, "nitrogen": 0}, "what": "band alignment of amorphous Zn₀.₈Mg₀.₂O₁ on GaN(0001)", "method": "The line-up is the mean of 10 stacks in r²SCAN, and the insulator's edges are the median of 6 vibrating cells in dielectric-dependent PBE0. All were quenched with the learned potential PET-MAD. The channel's edges are HSE06's, with spin–orbit coupling. The code is our DFT code, but for the channel's lattice and spin–orbit shift and the permittivity, which are VASP's. The interfaces are abrupt, with no interlayer. A stack has a gap if r²SCAN gives it over 0.3 eV at its one k-point. The others are averaged in, and the barriers are unsound if they are the majority. The optical permittivity is from r²SCAN in VASP.", "check_against_measurements": {"summary": "Barriers for holes were compared with 18 photoemission values from three groups, mostly of simple oxides on GaN. A change of insulator within one group's values was 0.63 eV off, against 1.03 eV for predicting no change, but among the metal oxides alone it was hardly better than predicting no change. Barriers for electrons failed the same check (1.6 eV off, no better than no change), and oxynitrides, the interface's own dipole and the other properties are unchecked.", "properties": {"barrier for holes": {"bar": "missed, with an error in a change of 0.63 eV, where 0.5 was allowed and predicting no change gives 1.03", "least_change_taken_as_resolved": "0.65 eV"}}, "failed": {"barrier for electrons": "an error in a change of 1.63 eV, against a bar of 0.50 and 1.60 for predicting no change"}}, "known_limit": "Against 12 measured cases on GaN and SiC, ten of this method's conduction edges were within about 0.8 eV, as often high as low. MgO's was about 3 eV too low, and that of an oxide of Al and Ti 1.5 eV too high. So a change in the barrier for electrons between insulators was no better than predicting none.", "caveats": ["By our own rule, a cell is partly crystallised if its cations' strongest Bragg peak is over half a perfect crystal's. Glassy ones have 0.15 to 0.4 of it, and some lie between.", "The hybrid's gaps of these glasses can miss those of real films by about 2 eV either way. Silica's is 9.9 eV against a measured 8.9 (Afanas'ev and Stesmans, 2000), and MgO's barriers on GaN are 2.3 eV for holes and 0.1 for electrons, against a measured 1.2 and 2.8 (Supardan and colleagues, 2019)."], "against_photoemission": "This very pair wasn't compared. In the check's ZnO on GaN, the barrier for holes is 0.71 eV below one group's measured value. This design may miss by another amount.", "percent_of_stacks_with_a_gap": 100.0, "channel_gap_ev": 3.154, "values": {"electron_barrier_ev": -0.431, "hole_barrier_ev": 0.577, "insulator_gap_ev": 3.3, "density_g_cm3": 4.86, "optical_permittivity": 3.91}, "standard_errors_of_sampling": {"electron_barrier_ev": 0.11, "hole_barrier_ev": 0.106, "insulator_gap_ev": 0.075, "density_g_cm3": 0.041, "optical_permittivity": 0.042}, "partly_crystallised_but_counted_with_the_rest": {"stacks": "1 of 10", "cells_of_the_glass": "0 of 6"}, "definitions": "The barrier for holes is the channel's valence edge less the insulator's, and that for electrons is the insulator's conduction edge less the channel's. By our own rule, the glass's valence edge passes over one filled level for every 20 anions, which in oxides usually puts it 0.2 to 0.7 eV under the highest, and with nitrogen can put it further. Its conduction edge passes over up to as many empty levels that are spread over fewer than ten atoms.", "run_times": ["r²SCAN and HSE06 on the channel's crystal in our DFT code (4 atoms): 11 s on 16 vCPUs (Intel Xeon).", "melt, quench and vibrations of the glass with PET-MAD, 6 runs (140 atoms): 1,102 to 3,442 s each on 4 vCPUs (AMD EPYC, Intel Xeon).", "r²SCAN relaxation of the glass in our DFT code, 6 runs (140 atoms): 348 to 850 s each on 16 vCPUs (Intel Xeon).", "levels of the glass in our DFT code, once with HSE06 and twice with dielectric-dependent PBE0, 6 runs (140 atoms): 818 to 3,682 s each on 16 vCPUs (Intel Xeon).", "melt and quench of the insulator on the channel with PET-MAD, 10 runs (327 atoms): 1,669 to 2,288 s each on 16 vCPUs (AMD EPYC).", "r²SCAN relaxation of the stack in our DFT code, 10 runs (417 atoms): 431 to 1,272 s each on 16 vCPUs (Intel Xeon)."]}